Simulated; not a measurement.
{"formula": "DyVO4", "space_group": "I4_1/a", "property": "infrared spectrum", "method": {"name": "r²SCAN, from the harmonic vibrations at Γ and the Born charges", "program": "our DFT code", "known_error": "In our tests of r²SCAN on 200 measured infrared and Raman lines of 41 crystals, half of the frequencies were within 1.6% and nine in ten within 7%, soft ones worst, but no intensity was compared with a measurement; none of those tests used our PAW files with 4f in the core."}, "notes": ["By symmetry, the optical modes are 3Ag + 5Bg + 5Eg, seen in Raman spectra alone; 4Au + 4Eu, seen in infrared spectra alone; and 3Bu, seen in neither.", "Only a few kinds of bond are examined in naming a mode's motion, so it may also stretch others.", "The lines are at their harmonic, transverse frequencies. Stability away from Γ wasn't calculated. Intensities are areas, averaged over directions and for a mole of the formula as it's written. A relative one has the largest as 100, and is null where symmetry forbids the line. Brackets give the direction of the field that is absorbed. Only the main shares of the kinetic energy are given.", "The remaining notes are on the crystal's structure and ground state.", "Dy is calculated as trivalent, with its 4f electrons held in the core, so their moment and levels are left out. Its PAW file is pslibrary's, regenerated with an added f projector that was set by agreement with VASP.", "The gap in r²SCAN is usually too narrow, but the 4f levels that are left out, above all Pr's and Tb's, can really lie inside a wide gap, and make the real one narrower still."], "structure": {"origin_choice": 2, "cell": {"a": 5.02, "c": 11.179}, "sites": [["Dy", "4a", 0, 0.25, 0.125], ["V", "4b", 0, 0.25, 0.625], ["O", "16f", 0.145, 0.0039, 0.2945]], "relaxed_in": "r²SCAN", "starting_structure": "a calculated one from the Open Quantum Materials Database"}, "values": {"infrared_active_lines": 8, "strongest_line_cm-1": 750, "its_intensity_km_per_mol": 3384, "total_intensity_km_per_mol": 6192, "highest_polar_longitudinal_frequency_cm-1": 920, "lines": [{"frequency_cm-1": 117, "symmetry": "Eg", "relative_intensity": null, "raman_active": true, "kinetic_energy": "Dy 95%"}, {"frequency_cm-1": 141, "symmetry": "Bg", "relative_intensity": null, "raman_active": true, "kinetic_energy": "Dy 85%"}, {"frequency_cm-1": 162, "symmetry": "Eu (⊥ c)", "relative_intensity": 16, "raman_active": false, "kinetic_energy": "O 68%, Dy 26%"}, {"frequency_cm-1": 180, "symmetry": "Au (∥ c)", "relative_intensity": 5, "raman_active": false, "kinetic_energy": "V 39%, Dy 39%, O 22%"}, {"frequency_cm-1": 186, "symmetry": "Bg", "relative_intensity": null, "raman_active": true, "kinetic_energy": "V 50%, O 36%", "motion": "shifts VO₄ groups"}, {"frequency_cm-1": 204, "symmetry": "Eg", "relative_intensity": null, "raman_active": true, "kinetic_energy": "O 60%, V 37%", "motion": "shifts VO₄ groups"}, {"frequency_cm-1": 223, "symmetry": "Eu (⊥ c)", "relative_intensity": 8, "raman_active": false, "kinetic_energy": "O 61%, V 24%, Dy 15%", "motion": "stretches Dy–O"}, {"frequency_cm-1": 250, "symmetry": "Ag", "relative_intensity": null, "raman_active": true, "kinetic_energy": "O 100%", "motion": "turns VO₄ groups"}, {"frequency_cm-1": 274, "symmetry": "Au (∥ c)", "relative_intensity": 6, "raman_active": false, "kinetic_energy": "O 86%", "motion": "bends VO₄ groups"}, {"frequency_cm-1": 317, "symmetry": "Bu", "relative_intensity": null, "raman_active": false, "kinetic_energy": "O 100%", "motion": "turns VO₄ groups"}, {"frequency_cm-1": 325, "symmetry": "Eg", "relative_intensity": null, "raman_active": true, "kinetic_energy": "O 77%, V 22%", "motion": "turns VO₄ groups"}, {"frequency_cm-1": 353, "symmetry": "Ag", "relative_intensity": null, "raman_active": true, "kinetic_energy": "O 100%", "motion": "bends VO₄ groups"}, {"frequency_cm-1": 366, "symmetry": "Eu (⊥ c)", "relative_intensity": 9, "raman_active": false, "kinetic_energy": "O 85%", "motion": "bends VO₄ groups"}, {"frequency_cm-1": 376, "symmetry": "Bg", "relative_intensity": null, "raman_active": true, "kinetic_energy": "O 96%", "motion": "bends VO₄ groups"}, {"frequency_cm-1": 426, "symmetry": "Bg", "relative_intensity": null, "raman_active": true, "kinetic_energy": "O 97%", "motion": "bends VO₄ groups"}, {"frequency_cm-1": 441, "symmetry": "Eg", "relative_intensity": null, "raman_active": true, "kinetic_energy": "O 92%", "motion": "bends VO₄ groups"}, {"frequency_cm-1": 482, "symmetry": "Au (∥ c)", "relative_intensity": 3, "raman_active": false, "kinetic_energy": "O 97%", "motion": "bends VO₄ groups"}, {"frequency_cm-1": 503, "symmetry": "Bu", "relative_intensity": null, "raman_active": false, "kinetic_energy": "O 100%", "motion": "bends VO₄ groups"}, {"frequency_cm-1": 739, "symmetry": "Au (∥ c)", "relative_intensity": 36, "raman_active": false, "kinetic_energy": "O 72%, V 28%", "motion": "stretches V–O antisymmetrically"}, {"frequency_cm-1": 750, "symmetry": "Eu (⊥ c)", "relative_intensity": 100, "raman_active": false, "kinetic_energy": "O 63%, V 37%", "motion": "stretches V–O antisymmetrically"}, {"frequency_cm-1": 761, "symmetry": "Eg", "relative_intensity": null, "raman_active": true, "kinetic_energy": "O 68%, V 32%", "motion": "stretches V–O antisymmetrically"}, {"frequency_cm-1": 819, "symmetry": "Bg", "relative_intensity": null, "raman_active": true, "kinetic_energy": "O 67%, V 32%", "motion": "stretches V–O antisymmetrically"}, {"frequency_cm-1": 833, "symmetry": "Bu", "relative_intensity": null, "raman_active": false, "kinetic_energy": "O 100%", "motion": "stretches V–O symmetrically"}, {"frequency_cm-1": 850, "symmetry": "Ag", "relative_intensity": null, "raman_active": true, "kinetic_energy": "O 100%", "motion": "stretches V–O symmetrically"}]}, "ground_state": {"method": "r²SCAN", "program": "our DFT code", "energy_above_hull_meV_per_atom": 22, "magnetic_order_without_4f_moments": "none"}, "notes_on_the_results": {"notes": ["The Born charges, as means over directions and each element's atoms, are 4.52 for Dy, 4.40 for V and −2.23 for O. A line's dipole needn't follow from the mean Born charges, since their principal values run from −3.91 to −1.14 for O.", "The remaining notes are on the crystal's structure and ground state.", "The crystal lies 22 meV per atom above another structure of this formula, a measured one (COD 1526060) in space group I4_1/amd."]}, "run_times": {"this_property": ["Our DFT code, r²SCAN DFPT Γ-point phonons, permittivity and Born charges with their ground state (12 atoms, 75 k-points): 8.7 min on 4 vCPUs (Intel Xeon 6975P-C)."]}}